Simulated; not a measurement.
{"formula": "C16H15NO3S", "space_group": "P-1", "property": "band gap", "method": {"name": "HSE06, without phonons or spin–orbit coupling, but for the values that name the coupling", "program": "dft", "known_error": ""}, "notes": ["Coordinates of k are in the reciprocal axes of the conventional cell."], "values": {"band_gap_eV": 3.88, "gap_type": "indirect", "valence_top_at": "zone-boundary point k = (0.5, 0, 0)", "conduction_bottom_at": "Γ", "least_direct_gap_eV": 3.93, "least_direct_gap_at": "zone-boundary point k = (0, 0.5, 0)", "band_gap_with_spin_orbit_eV": 3.88}, "structure": {"cell": {"a": 8.234, "b": 9.515, "c": 9.669, "alpha": 78.91, "beta": 65.04, "gamma": 78.07}, "sites": [["C", "2i", 0.0645, 0.2893, 0.0962], ["C", "2i", 0.0632, 0.4873, 0.2012], ["C", "2i", 0.1342, 0.1672, 0.019], ["C", "2i", 0.1127, 0.5251, 0.7624], ["C", "2i", 0.133, 0.5985, 0.243], ["C", "2i", 0.1768, 0.3729, 0.1122], ["C", "2i", 0.2293, 0.0573, 0.3702], ["C", "2i", 0.2513, 0.1072, 0.4863], ["C", "2i", 0.2207, 0.9116, 0.377], ["C", "2i", 0.2647, 1.0117, 0.6106], ["C", "2i", 0.2371, 0.8139, 0.4984], ["C", "2i", 0.2588, 0.8657, 0.614], ["C", "2i", 0.2785, 0.4292, 0.678], ["C", "2i", 0.3213, 0.1295, 0.9576], ["C", "2i", 0.3641, 0.3339, 0.0478], ["C", "2i", 0.4346, 0.2117, 0.9718], ["H", "2i", 0.0477, 0.1034, 0.0067], ["H", "2i", 0.0238, 0.6835, 0.2948], ["H", "2i", 0.2172, 0.1325, 0.2747], ["H", "2i", 0.2388, 0.3344, 0.6598], ["H", "2i", 0.199, 0.8738, 0.2883], ["H", "2i", 0.2581, 0.2211, 0.479], ["H", "2i", 0.2329, 0.6495, 0.1389], ["H", "2i", 0.3235, 0.4808, 0.3057], ["H", "2i", 0.2819, 0.0486, 0.7022], ["H", "2i", 0.23, 0.7007, 0.5016], ["H", "2i", 0.3797, 0.0337, 0.8987], ["H", "2i", 0.3597, 0.481, 0.5654], ["H", "2i", 0.3641, 0.3934, 0.7423], ["H", "2i", 0.453, 0.395, 0.0613], ["H", "2i", 0.4208, 0.8221, 0.0747], ["O", "2i", 0.2097, 0.5409, 0.3537], ["O", "2i", 0.2616, 0.8191, 0.8878], ["O", "2i", 0.4497, 0.6417, 0.7045], ["N", "2i", 0.1155, 0.6455, 0.8291], ["S", "2i", 0.2872, 0.7417, 0.7651]], "relaxed_in": "r²SCAN+rVV10", "starting_structure": "a measured one from the Crystallography Open Database"}, "ground_state": {"method": "r²SCAN+rVV10", "program": "dft", "energy_above_hull_meV_per_atom": 218, "band_gap_eV": 3.14, "magnetic_order": "none"}, "notes_on_the_results": {"notes": ["Spin–orbit coupling doesn't change the gap in r²SCAN on this structure, and so is taken not to change HSE06's.", "The remaining notes are on the crystal's structure and ground state.", "Its volume ends 7% smaller than in the measured structure from which it began. The calculation leaves out thermal and zero-point expansion."]}, "run_times": {"this_property": ["HSE06 single point with band energies (72 atoms, 12 k-points, bands at 8 k-points): 35 s on 32 vCPUs (Intel Xeon).", "r²SCAN single point, 2 runs (72 atoms): 12 s (18 k-points) and 36 s (75 k-points) on 16 vCPUs (Intel Xeon).", "r²SCAN single point with band energies, 3 runs (72 atoms, 18 k-points): from 21 s (bands at 15 k-points) to 87 s (bands at 90 k-points) on 16 vCPUs, summing to 2.2 min.", "r²SCAN+SOC single point with band energies (72 atoms, 18 k-points, with a search for the band edges over many further k-points): 66 s on 16 vCPUs (Intel Xeon).", "Together these used 84 vCPU-minutes.", "Of these, the runs added for a study of the band edges with spin–orbit coupling (methods run: r²SCAN, r²SCAN+SOC) used 65 vCPU-minutes.", "A calculation may also rest on runs that weren't added for it."]}}